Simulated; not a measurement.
{"formula": "SrMnNiGe2", "space_group": "I-4m2", "property": "magnetic ground state among collinear orders", "method": {"name": "r²SCAN", "program": "dft", "known_error": "On metals of V to Ni other than oxides and halides in our tests, it told rightly whether a magnet has a net moment or is an antiferromagnet in 82 of 96, made strong magnets' net moments 14% too large on average, and gave moments to 13 of 22 that have no magnetic order. Its competing phases and elements may have used any of our builds. Put on one zero, their energies agreed within 0.13 meV per atom in nine of ten, but about one magnetic run in fifty ended in another state."}, "notes": ["The moments are spins alone, and a site's is that within a sphere whose radius is about 0.4 of its atom's shortest bond.", "The polarisation is averaged over about 0.1 eV.", "Moments that are too large can reverse the polarisation's sign, as they do in iron.", "In our tests r²SCAN made most magnetic metals' net moments too large, a few by over half. A weak moment can be several times too large, and even a large one may not be real."], "caution": "Some of these results are doubtful; see the notes after them.", "values": {"magnetic_order": "ferromagnetic", "kind_of_order_is_decided_in_this_method": true, "net_moment_μB_per_formula_unit": 3.4, "magnetisation_T": 0.42, "site_moments_μB": {"Mn": 3.51, "Ge": -0.09}, "spin_polarisation_at_fermi_level_percent": 31, "list_of_orders": [{"order": "parallel spins", "energy_meV_per_magnetic_atom": 0}, {"order": "spins opposed in none of the Mn–Mn pairs at 4.21 Å and half at 6.08 Å", "energy_meV_per_magnetic_atom": 16.9}, {"order": "spins opposed in none of the Mn–Mn pairs at 4.21 Å and all at 6.08 Å", "energy_meV_per_magnetic_atom": 18.2}, {"order": "spins opposed in half of the Mn–Mn pairs at 4.21 Å and half at 6.08 Å", "energy_meV_per_magnetic_atom": 72}, {"order": "spins opposed in all of the Mn–Mn pairs at 4.21 Å and half at 6.08 Å", "energy_meV_per_magnetic_atom": 163}]}, "structure": {"cell": {"a": 4.206, "c": 10.61}, "sites": [["Sr", "2a", 0, 0, 0], ["Mn", "2c", 0, 0.5, 0.25], ["Ni", "2d", 0, 0.5, 0.75], ["Ge", "4e", 0, 0, 0.369]], "relaxed_in": "r²SCAN", "starting_structure": "a calculated one from the Alexandria database"}, "ground_state": {"method": "r²SCAN", "program": "dft", "energy_above_hull_meV_per_atom": 39}, "notes_on_the_results": {"notes": ["By their coarse meshes of k-points, the list's energies can be several meV off.", "This is the lowest state found from five collinear starts. The list's distances and energies, per Mn, are from rougher runs with fewer k-points, on the structure relaxed from parallel spins. With the two compared states relaxed and with the full k-points, the best other state (spins opposed in none of the pairs at 4.21 Å and all at 6.08 Å) lies 13.5 meV per Mn higher."]}}